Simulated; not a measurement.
{"formula": "TaFe4Sn", "space_group": "F-43m", "property": "plasma frequency and Fermi velocity", "method": {"name": "r²SCAN", "program": "The DFT code and BoltzTraP2 26.3.1", "known_error": "In our tests on 28 metals, its plasma frequencies missed the measured ones by 13% in the median and were mostly too high, most of all in the magnets Fe and FeSn, at 1.7 and 2.6 times the measured."}, "notes": ["BoltzTraP2 interpolated the bands from 220 irreducible k-points. The sums over the Fermi surface are at 300 K, without spin–orbit coupling. The plasma frequency is Drude's, unscreened. All electrons are taken to have one mean free path λ, which isn't calculated. Correlations that make electrons heavier are left out.", "These are the figures of the magnetic order that is given, and can change much with that order.", "The remaining notes are on the crystal's structure and ground state.", "r²SCAN puts the magnetic metals Cr, Fe and Co too low in energy beside many of their compounds, so one that has been made can seem unstable, most of all where that element is among its competing phases. r²SCAN puts grey tin, the reference for Sn, about 0.1 eV per atom too far below white tin, the metal (against the real difference in Mehl et al., arXiv:2010.07168). So a metal's formation energy can be about 0.1 eV too high for each Sn atom, as our fit to measured intermetallics also finds, with a wide scatter. That changes its energy above the hull only where elemental Sn is a competing phase.", "The magnetic orders were compared without spin–orbit coupling, which is strong on Ta, and can change which is lowest.", "r²SCAN can give a metal moments that are too large, or that the real one lacks, and can choose the wrong order."], "caution": "Some of these results are doubtful; see the notes after them.", "structure": {"cell": {"a": 6.946}, "sites": [["Ta", "4a", 0, 0, 0], ["Fe", "16e", 0.6253, 0.6253, 0.6253], ["Sn", "4c", 0.25, 0.25, 0.25]], "relaxed_in": "r²SCAN", "starting_structure": "a calculated one from the Alexandria database"}, "values": {"plasma_frequency_eV": 1.35, "rms_fermi_velocity_1e5_m_per_s": 2.11, "resistivity_times_mean_free_path_1e-16_ohm_m2": 68.7, "spin_polarisation_of_current_percent": 20}, "ground_state": {"method": "r²SCAN", "program": "dft", "energy_above_hull_meV_per_atom": 21, "magnetic_order": "ferrimagnetic"}, "notes_on_the_results": {"notes": ["The mean plasma frequency is 1.04 eV for the majority spin and 0.85 eV for the minority spin, which add in squares. In these sums the two spins have 0.12 and 0.10 states per eV and atom, with root-mean-square velocities of 2.22 and 1.97 × 10⁵ m/s. With one relaxation time, the current's spin polarisation is 20%, in favour of the majority spin.", "In this method it has few carriers, whose number rests on a slight overlap of the bands, so these figures are only rough."]}, "run_times": {"this_property": ["r²SCAN single point with band energies, 2 runs (6 atoms, 1,024 k-points, spin-polarised): 25 s (bands at 45 k-points) and 28 s (bands at 104 k-points) on 4 vCPUs (AMD EPYC).", "r²SCAN single point with band energies, 3 runs (6 atoms, 1,024 k-points, spin-polarised): from 15 s (bands at 220 k-points) to 20 s (bands at 320 k-points) on 16 vCPUs (AMD EPYC), summing to 54 s.", "BoltzTraP2, band interpolation and Boltzmann transport, 3 runs (6 atoms): from 6 s (9 bands, 45 irreducible k-points) to 7 s (10 bands, 220 irreducible k-points) on 4 vCPUs (AMD EPYC), summing to 19 s.", "Together these used 19 vCPU-minutes."]}}